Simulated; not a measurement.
{"formula": "Sc5Cu3", "space_group": "P4/mmm", "property": "plasma frequency and Fermi velocity", "method": {"name": "r²SCAN", "program": "The DFT code and BoltzTraP2 26.3.1", "known_error": "In our tests on 28 metals, its plasma frequencies missed the measured ones by 13% in the median and were mostly too high, most of all in the magnets Fe and FeSn, at 1.7 and 2.6 times the measured."}, "notes": ["BoltzTraP2 interpolated the bands from 493 irreducible k-points. The sums over the Fermi surface are at 300 K, without spin–orbit coupling, averaged over magnetic domains. The plasma frequency is Drude's, unscreened. All electrons are taken to have one mean free path λ, which isn't calculated. Correlations that make electrons heavier are left out.", "These are the figures of the magnetic order that is given, and can change much with that order.", "The remaining notes are on the crystal's structure and ground state.", "r²SCAN can give a metal moments that are too large, or that the real one lacks, and can choose the wrong order."], "caution": "The crystal's structure or ground state is in some doubt; see the notes after the results.", "structure": {"cell": {"a": 3.231, "c": 14.661}, "sites": [["Sc", "1a", 0, 0, 0], ["Sc", "2g", 0, 0, 0.22], ["Sc", "2h", 0.5, 0.5, 0.3904], ["Cu", "1b", 0, 0, 0.5], ["Cu", "2h", 0.5, 0.5, 0.1111]], "relaxed_in": "r²SCAN", "starting_structure": "a calculated one from the Alexandria database"}, "values": {"plasma_frequency_eV": 3.02, "rms_fermi_velocity_1e5_m_per_s": 2.94, "resistivity_times_mean_free_path_1e-16_ohm_m2": 17.0, "lowest_plasma_frequency_eV": 2.35, "highest_plasma_frequency_eV": 3.31, "resistivity_times_mean_free_path_along_best_axis_1e-16_ohm_m2": 15.0, "resistivity_times_mean_free_path_along_worst_axis_1e-16_ohm_m2": 23.0}, "ground_state": {"method": "r²SCAN", "program": "dft", "energy_above_hull_meV_per_atom": 48, "magnetic_order": "antiferromagnetic", "kind_of_order_is_decided_in_this_method": false}, "notes_on_the_results": {"notes": ["The plasma frequency is 3.31 eV in the ab plane and 2.35 along c, with a root mean square of 3.02. On their own k-mesh, these sums have 0.78 states per eV and atom at the Fermi level.", "The resistivity times λ is 15.0 × 10⁻¹⁶ Ω m² in the ab plane and 23.0 along c, with a harmonic mean of 17.0.", "The remaining notes are on the crystal's structure and ground state.", "The magnetic order is undecided, since the lowest states are too close to rank with confidence."]}, "run_times": {"this_property": ["r²SCAN single point with band energies, 6 runs (16 atoms, 288 k-points, spin-polarised): from 62 s (bands at 72 k-points) to 1.9 min (bands at 320 k-points) on 16 vCPUs (AMD EPYC), summing to 8.2 min.", "BoltzTraP2, band interpolation and Boltzmann transport, 3 runs (16 atoms, 30 bands): from 5 s (72 irreducible k-points) to 7 s (493 irreducible k-points) on 4 vCPUs (AMD EPYC), summing to 17 s.", "Together these used 2.2 vCPU-hours."]}}